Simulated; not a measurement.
{"material": "amorphous As₁₅S₈₅", "nominal_atomic_percent": {"As": 15.0, "S": 85.0}, "how_its_cells_were_made": "A learned potential (a NEP) cooled 6 melts of about 100 atoms (starting temperature 1200 K) at 0.7 K/ps, under 0.3 GPa, and another, PET-MAD, annealed them. VASP, in r²SCAN+rVV10 without spin, then relaxed each glass's atoms and volume at 0 K. The melts were cooled under a load, which was chosen to bring six trial glasses near their measured densities. So fast a quench leaves more disorder than a real glass has, and the composition may really crystallise or unmix.", "cell": "Number 6 of 6. One cell's values scatter about the glass's.", "atoms_in_the_cell": {"As": 14, "S": 83}, "structure": {"method": "A learned potential's quench, last relaxed in r²SCAN+rVV10 by our DFT code.", "cubic_cell_side_angstrom": 13.706, "positions_angstrom": {"As": [[1.47, 3.89, 1.07], [8.66, 2.9, 10.6], [1.85, 12.76, 10.13], [3.48, 3.8, 10.63], [4.3, 4.23, 2.8], [3.13, 12.8, 0.62], [5.23, 11.14, 10.48], [4.45, 13.14, 6.61], [12.41, 4.66, 6.74], [4.84, 8.78, 3.69], [7.72, 6.38, 6.65], [12.05, 4.5, 1.2], [11.77, 1.6, 9.77], [8.84, 6.83, 3.3]], "S": [[13.49, 12.52, 1.38], [8.6, 7.46, 0.16], [9.16, 0.72, 11.14], [10.87, 2.59, 4.34], [4.47, 1.24, 5.19], [1.72, 10.0, 4.5], [9.78, 9.58, 9.26], [0.67, 13.66, 11.86], [7.29, 11.73, 9.62], [1.31, 1.28, 4.4], [12.75, 1.47, 7.7], [5.28, 13.09, 13.64], [4.89, 5.75, 4.42], [3.52, 6.04, 10.46], [2.64, 11.04, 12.91], [11.95, 10.62, 5.5], [6.44, 4.85, 9.44], [1.38, 9.26, 8.02], [0.52, 5.35, 10.86], [8.61, 5.63, 12.91], [6.73, 13.17, 6.69], [4.89, 4.7, 6.2], [2.26, 0.82, 8.73], [1.9, 6.62, 11.64], [13.3, 2.62, 1.4], [0.77, 11.21, 7.57], [5.34, 5.17, 13.37], [0.38, 6.15, 6.15], [7.02, 2.94, 8.99], [5.77, 1.0, 1.22], [0.23, 13.25, 4.66], [7.53, 1.68, 0.48], [3.17, 8.8, 5.28], [6.19, 8.09, 6.84], [0.5, 9.2, 1.54], [0.12, 3.22, 7.85], [8.62, 4.55, 2.79], [4.29, 0.59, 8.57], [11.38, 3.87, 12.8], [13.62, 11.94, 9.27], [11.8, 8.9, 8.67], [9.5, 7.75, 6.38], [10.51, 5.56, 12.05], [9.62, 8.82, 11.13], [8.23, 11.48, 0.26], [9.43, 12.33, 4.38], [10.23, 13.63, 9.58], [4.43, 10.31, 8.54], [2.76, 9.38, 9.48], [0.21, 5.76, 0.83], [10.31, 3.23, 9.12], [12.85, 9.03, 11.79], [4.68, 10.96, 2.92], [12.31, 7.79, 10.28], [4.02, 5.79, 1.12], [3.44, 9.35, 0.03], [6.52, 9.27, 5.21], [10.47, 10.43, 4.15], [2.24, 0.74, 12.91], [10.11, 7.5, 1.54], [12.61, 13.25, 3.08], [1.35, 3.59, 11.49], [10.88, 9.9, 12.31], [7.2, 11.4, 7.6], [9.07, 3.56, 4.53], [9.76, 12.82, 0.51], [2.99, 4.14, 6.74], [2.11, 4.25, 3.29], [10.48, 13.2, 5.85], [12.5, 3.83, 4.61], [0.34, 8.76, 3.53], [6.58, 11.64, 3.21], [7.92, 6.18, 8.92], [1.9, 5.76, 7.48], [3.17, 0.67, 3.72], [4.72, 3.41, 12.59], [5.46, 9.37, 13.31], [7.89, 10.53, 2.06], [10.88, 11.55, 7.06], [12.77, 10.61, 1.11], [5.67, 9.01, 11.31], [10.48, 6.75, 4.85], [9.0, 0.71, 1.58]]}}, "density": {"method": "The volume that VASP's r²SCAN+rVV10 gave after the learned potential's quench.", "known_error": "It was about 4% under the measured density in 32 chalcogenide glasses and films.", "g_per_cm3": 2.39}, "thermal_conductivity": {"method": "Calculated by the harmonic theory of Allen and Feldman, in r²SCAN+rVV10 without spin, by our plane-wave PAW DFT code. That relaxed the cell's atoms again at its volume, to 0.003 eV/Å, and found its force constants by perturbation theory, at 300 eV and Γ. They were interpolated to 4×4×4 wavevectors, with the long-ranged forces of the Born charges. A mode's diffusivity sums its couplings to the others by the heat flux, and we gave that sum's delta function a Gaussian's standard deviation of 0.64 meV, which is four spacings of the lower half of the modes. The modes have Bose–Einstein statistics, and the structure is frozen at every temperature. Anharmonicity, the long free paths of sound waves, any electrons' heat and a film's interfaces are left out.", "known_error": "It usually reads low, and it failed its check on changes. For about 35 chalcogenide glasses and films at room temperature, it gave a median of about 0.75 of the measured value, and 0.6 to 1.15 for eight in ten. Most bulk selenides read about 0.7, as did Ge₂Sb₂Te₅, the best-measured film, while one laboratory's films and two Te-rich glasses mostly read high. It followed the changes among bulk Ge–Ga–Se glasses, but among like tellurides it did worse than assuming none. Other temperatures are unchecked, and many such glasses soften or crystallise below 600 K.", "at_300_k_w_per_m_k": 0.146, "along_x_y_and_z_at_300_k_w_per_m_k": [0.149, 0.118, 0.171], "by_temperature_w_per_m_k": {"100 K": 0.133, "150 K": 0.14, "200 K": 0.143, "250 K": 0.145, "300 K": 0.146, "400 K": 0.147, "500 K": 0.147, "600 K": 0.148}}, "dielectric_response": {"method": "Perturbation theory in r²SCAN+rVV10 by our DFT code, on one shifted k-point, with the ions' part from the harmonic modes at Γ. One soft mode can dominate that part in a cell.", "known_error": "These weren't checked against measurements, and defect levels in a quenched cell's gap can inflate them. In 99 chalcogenide cells the electronic constant was a median 6% above that of a method in VASP, and the static one 9%.", "electronic_dielectric_constant": 4.97, "static_dielectric_constant": 5.68, "mean_born_charges_e": {"As": 1.48, "S": -0.25}}, "run_times": ["r²SCAN+rVV10 relaxation, perturbation theory with a field and Allen–Feldman sums in our DFT code (97 atoms): 528 s on 16 vCPUs (AMD EPYC)."]}